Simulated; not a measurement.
{"property": "migration barrier, by several methods", "host": "ZnTe", "host_structure": "zinc-blende", "defect": "interstitial Ru", "charge": 0, "unpaired_electrons": 2, "definition": "The highest point of the lowest path that was found on which the guest can travel without end in at least one direction, counted from the defect's lowest form (a form is a relaxed local minimum), at a fixed charge and spin. As for diffusion in equilibrium, the path needn't pass through that form, though a guest that starts there has to get out of it first. The guest may take a host atom's site while that atom stays beside it (within 3.3 Å for the lowest form, unless the path has a lower one, and about 4.7 Å on the way, or 0.3 Å more in the larger cell). It leaves out the energy to form the defect, and any trapping at others. That path is r²SCAN's, for travel in all three dimensions. A rough first look in r²SCAN tried the charges +4, +3, +2, +1 and 0, and set aside +4 and +3, for which it had no lowest form that held its carriers. This one was taken as the lowest of the rest over part of the gap. It needn't be the stable one at a given Fermi level.", "in_every_method": "The structures are r²SCAN's, in fixed supercells on the host's r²SCAN lattice, and the other methods' values are at those. A method shares the doubts of those that it builds on. There is no zero-point, thermal or spin–orbit term, and the two functionals have no added dispersion term. The number of unpaired electrons is held.", "check_against_measurements": "Only the two functionals were set against measurements of anything like this defect. The search can miss a lower form or path, which no later method would mend, and a measured barrier can include trapping or be along a harder direction.", "methods": [{"method": "r²SCAN", "program": "dft", "how": "Plane-wave PAW DFT, on the host's r²SCAN lattice, with the supercell fixed and all atoms free. Forms were relaxed from many starts and joined by climbing-image elastic bands, in r²SCAN at 420 eV, in 64 sites with 2×2×2 k-points. The search then went on from its low forms and hops in 128 sites with one mean-value k-point. In all it took 71 relaxations and 28 bands in r²SCAN. r²SCAN's barrier is from single points on the deciding structures, at 520 eV with 2×2×2 k-points. Those runs were made earlier, and aren't among the times below.", "known_error": "It missed 10 loosely measured barriers of interstitials, most in nitrides, by 0.43 eV on average (at worst 1.15 too low).", "doubts": ["Some of these results are doubtful; see the notes after them."], "barrier_eV": 0.79, "notes_on_the_results": {"doubts": ["The search reached its limit of time before it had tried every likely hop, so a lower path is likelier than usual."]}}, {"method": "HSE06", "program": "dft", "how": "r²SCAN's value, plus the change from r²SCAN to HSE06 in self-consistent single points, in 64 sites at 520 eV with 2×2×2 k-points.", "known_error": "With its own structures it did about as well as r²SCAN on those.", "barrier_eV": 0.79}, {"method": "RPA+ on r²SCAN's orbitals", "program": "dft", "how": "r²SCAN's value, plus the change from r²SCAN to exact exchange with random-phase correlation and a local short-range correction, evaluated once on r²SCAN's orbitals. That is for the whole cell of 64 sites at 500 eV, without the cores' correlation, at the one k-point (½, ½, 0).", "known_error": "It wasn't checked on this sort of defect, and was no nearer than r²SCAN to other guests' measured barriers. Another k-point moved its change by up to 0.24 eV in a test with a small gap, and by 0.03 or less in four others.", "barrier_eV": 0.77, "each_run_with_its_scf": ["68.8 minutes on 60 vCPUs, with 40 GiB", "68.8 minutes on 60 vCPUs, with 40 GiB"]}, {"method": "RPA+ on HSE06's orbitals", "program": "dft", "how": "HSE06's value, plus the change from HSE06 to exact exchange with random-phase correlation and a local short-range correction, evaluated once on HSE06's orbitals. That is for the whole cell of 64 sites at 500 eV, without the cores' correlation, at the one k-point (½, ½, 0).", "known_error": "It wasn't checked on this sort of defect, and was no nearer than r²SCAN to other guests' measured barriers. Other k-points moved its change by up to 0.05 eV in five hops in Si and Ge.", "barrier_eV": 0.78, "each_run_with_its_scf": ["100.7 minutes on 60 vCPUs, with 58 GiB", "126.8 minutes on 60 vCPUs, with 57 GiB"]}, {"method": "CCSD(T) embedded in RPA+", "program": "dft", "how": "The value in RPA+ on HSE06's orbitals, plus the change when coupled cluster with singles, doubles and perturbative triples replaces it for a region around the defect, in the same cell and at the same k-point. It keeps about 8 to 11 virtual natural orbitals for each occupied one, with an MP2 correction for more. The rest of the crystal stays in RPA+.", "known_error": "It wasn't checked on this sort of defect, and was no nearer than r²SCAN to other guests' measured barriers. A larger region or more virtual orbitals moved it by up to 0.03 eV in five simple closed-shell hops.", "why_null": "It wasn't run, since a region of whole shells, with all the nearest neighbours of the atoms that change, would have over about 33 occupied orbitals, the limit that was set for these machines' memory.", "barrier_eV": null}], "structures": {"about": "r²SCAN's places in the smaller cell, in Å, of the atoms near the change, at the minimum and then at the saddle, where like atoms are paired by nearness. The saddle needn't lie beside the minimum, so the arrows needn't show a single hop, and an atom's periodic image may be nearer to the guest than the place that is shown.", "unit_cell_ang": [[6.114, 0.0, 0.0], [0.0, 6.114, 0.0], [0.0, 0.0, 6.114]], "supercell_ang": [[0.0, 0.0, 12.228], [12.228, 0.0, 0.0], [0.0, 12.228, 0.0]], "atoms": ["Ru 0.00 0.00 0.00 → 0.73 0.36 0.73", "Zn 1.53 -1.54 1.53 → 1.64 -1.67 1.64", "Te 3.09 0.00 0.00 → 3.22 0.09 -0.12", "Zn 1.52 1.54 -1.53 → 1.58 1.55 -1.62", "Te -0.01 0.00 3.09 → -0.12 0.09 3.23", "Zn -1.54 1.52 1.54 → -1.62 1.55 1.59", "Zn -1.54 -1.54 -1.53 → -1.49 -1.47 -1.48", "Te -0.01 3.09 0.00 → -0.01 3.05 0.00", "Te -0.01 0.00 -3.09 → 0.00 0.01 -3.09", "Te -0.01 -3.09 0.00 → 0.00 -3.06 0.01", "Te -3.10 0.00 -0.01 → -3.10 0.01 0.01"]}, "run_times": ["r²SCAN single point, in the DFT code, 2 runs (65 atoms): 84 to 132 s each on 16 vCPUs (AMD EPYC).", "HSE06 single point, in the DFT code, 2 runs (65 atoms): 648 to 1,005 s each on 16 vCPUs (AMD EPYC).", "HSE06 single point, in the DFT code (65 atoms): 786 s on 60 vCPUs (Intel Xeon).", "RPA+ single point on r²SCAN's orbitals, in the DFT code, 2 runs (65 atoms): 4,129 s each on 60 vCPUs (Intel Xeon).", "RPA+ single point on HSE06's orbitals, in the DFT code, 2 runs (65 atoms): 6,041 to 7,607 s each on 60 vCPUs (Intel Xeon)."]}